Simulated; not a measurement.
{"formula": "Sn4TeSe3", "space_group": "Pm", "property": "orbital make-up of the electronic states", "method": {"name": "r²SCAN+rVV10, with Löwdin's projections of the states", "program": "our DFT code", "known_error": "In our tests on 61 crystals, our DFT code and VASP agreed within 0.05 eV on a centre and 1 point on a share nine times in ten, but another choice of orbitals often changes a share by 10 to 60% of itself, and typically moves a centre by 0.1 eV, or by 0.3 for an early metal's d and 0.7 for a metal's p."}, "notes": ["Our DFT code projects the states on free atoms' orbitals, made orthogonal by Löwdin's method, and our own script averages over energy, so counts and shares are approximate.", "A shell's centre is the mean energy of the middle 80% of its filled states, over all its element's atoms, and its marks are the means around their 10% and 90% points. Its count includes its share of the bonds, so a formally empty shell has one too.", "Energies are from the Fermi level, and states are counted down to −17 eV. A shell may have gaps between its marks, so its centre is a mean and needn't be a level. Weight in a distant band can pull a mark far out, and the centre too.", "Densities of states are of both spins, and are converged to about 5%, except beside narrow peaks and in dips. Those at the Fermi level are averaged over about 0.1 eV, so beside a steep edge they take in its tail.", "The rest of the states lies in shells that aren't named, such as most elements' outer s, or in no orbital, as between the atoms.", "These states are calculated without spin–orbit coupling, which would split Se 4p, Sn 5p and Te 5p."], "caution": "The crystal's structure or ground state is in some doubt; see the notes after the results.", "values": {"filled_shells": {"Sn 5s": {"electrons_per_atom": 1.9, "centre_eV": -6.49, "lower_mark_eV": -9.4, "upper_mark_eV": -1.3}, "Sn 5p": {"electrons_per_atom": 1.8, "centre_eV": null, "lower_mark_eV": null, "upper_mark_eV": -1.5}, "Te 5s": {"electrons_per_atom": 1.8, "centre_eV": -11.88, "lower_mark_eV": -12.4, "upper_mark_eV": -7.7}, "Te 5p": {"electrons_per_atom": 4.3, "centre_eV": -3.4, "lower_mark_eV": -7.1, "upper_mark_eV": -1.2}, "Se 4p": {"electrons_per_atom": 4.5, "centre_eV": -3.65, "lower_mark_eV": -7.0, "upper_mark_eV": -1.5}}, "states_at_the_fermi_level_per_eV_per_atom": 0.006, "mean_states_per_eV_per_atom_in_ranges_from_the_fermi_level": {"−1.5 to 0 eV": 0.32, "−0.3 to 0 eV": 0.013, "0 to 0.3 eV": 0.035, "0 to 1.5 eV": 0.39}, "shares_at_the_fermi_level_percent": {"Sn 5p": 55, "Se 4p": 14, "Sn 5s": 11, "Te 5p": 5, "Te 5s": 1, "the rest": 13}, "states_at_the_fermi_level_per_eV_per_atom_of_its_element": {"Sn 5s": 0.001, "Sn 5p": 0.007, "Te 5s": 0.001, "Te 5p": 0.003, "Se 4p": 0.002}}, "structure": {"cell": {"a": 7.427, "b": 4.283, "c": 7.551, "beta": 109.25}, "sites": [["Sn", "1a", 0, 0, 0], ["Sn", "1a", 0.4896, 0, 0.5107], ["Sn", "1b", 0.0229, 0.5, 0.5196], ["Sn", "1b", 0.5017, 0.5, 0.9975], ["Te", "1a", 0.7572, 0, 0.2783], ["Se", "1a", 0.2581, 0, 0.7799], ["Se", "1b", 0.2596, 0.5, 0.2904], ["Se", "1b", 0.7598, 0.5, 0.7889]], "relaxed_in": "r²SCAN+rVV10", "starting_structure": "a calculated one from the Alexandria database"}, "ground_state": {"method": "r²SCAN+rVV10", "program": "our DFT code", "energy_above_hull_meV_per_atom": 41, "magnetic_order": "none"}, "notes_on_the_results": {"notes": ["Part of Sn 5p lies far down, among the s bands, which pull its lower mark down to −12.4 eV, and can pull its centre too, which comes out at −4.48 eV, so neither is given as a value.", "Within 1.5 eV of the Fermi level the density of states, per eV and atom and averaged over about 0.1 eV, is highest (0.69) at +1.45 eV. Within 1.5 eV of the Fermi level it is lowest (0.005) at −0.05 eV.", "The remaining notes are on the crystal's structure and ground state.", "Another structure of this formula, one from the Materials Project in space group Pm too but with its atoms arranged differently, lies 27 meV per atom below the crystal.", "The ground state's bands, in r²SCAN+rVV10, touch or overlap only slightly, and that functional can close a real gap."]}, "run_times": {"this_property": ["Our DFT code, r²SCAN+rVV10 single point with density of states (8 atoms, 112 k-points, 1,350-point k-mesh for the density of states): 50 s on 16 vCPUs (AMD EPYC)."]}}